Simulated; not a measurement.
{"formula": "Sr2Rh4ZnSn3", "space_group": "P-4m2", "property": "relaxed structure and formation energy", "method": {"name": "r²SCAN", "program": "dft", "known_error": "On alloys and other crystals with few anions or none in our tests, it missed measured formation enthalpies by 0.05 eV per atom and volumes by 1.5% on average. Its competing phases and elements may have used any of our builds. Put on one zero, their energies agreed within 0.13 meV per atom in nine of ten, but about one magnetic run in fifty ended in another state."}, "notes": ["A learned potential took the relaxation's first steps, and DFT finished it. No distortion of lower symmetry was looked for, except any that an order of spins or orbitals brings, so the crystal may be unstable against one.", "The values with spin–orbit coupling rest on a further run, with no atom moved. All the others leave it out.", "The hull is built from a list of measured and predicted phases of these elements, in the same method. Most of those were relaxed by a learned potential and then loosely by DFT, which in a few left the potential's cell as it was.", "In our tests the cohesive energies of 22 transition metals missed by 0.4 eV per atom on average, and a compound carries its elements' errors in proportion.", "The states at the Fermi level are averaged over about 0.1 eV.", "A label such as Rh1 counts that element's sites, in the structure's order.", "The formation energy is relative to fcc Sr (ferromagnetic in r²SCAN, unlike the real metal; the moments lower that metal by about 8 meV per Sr atom), fcc Rh, hcp Zn and grey Sn.", "Our list of phases has no other structure of this formula, so none was compared.", "r²SCAN puts grey tin, the reference for Sn, about 0.1 eV per atom too far below white tin, the metal (against the real difference in Mehl et al., arXiv:2010.07168). So a metal's formation energy can be about 0.1 eV too high for each Sn atom, as our fit to measured intermetallics also finds, with a wide scatter. That changes its energy above the hull only where elemental Sn is a competing phase."], "values": {"formation_energy_eV_per_atom": -0.637, "energy_above_hull_meV_per_atom": 20, "cohesive_energy_eV_per_atom": 4.3, "band_gap_eV": 0.0, "states_at_fermi_level_per_eV_per_atom": 0.44, "unenhanced_sommerfeld_coefficient_mJ_per_K2_per_mol_of_atoms": 1.03, "density_g_per_cm3": 7.83, "volume_Å3_per_atom": 21.39, "magnetic_order": "none", "formation_energy_with_spin_orbit_eV_per_atom": -0.635, "band_gap_with_spin_orbit_eV": 0.0, "states_at_fermi_level_with_spin_orbit_per_eV_per_atom": 0.44, "dimensions_of_bonding": 3, "is_polar": false, "nearest_neighbours_Å": {"Rh–Sn": 2.6, "Rh–Zn": 2.6, "Sr–Sn": 3.42}, "neighbours": {"Sr": "6 Sn (4 at 3.42 and 2 at 3.48 Å), 8 Rh (4 at 3.43 and 4 at 3.49 Å) and 2 Zn at 3.48 Å [1 more Sn at 4.05 Å]", "Rh1 and Rh2": "4 Sn at 2.63 Å, 4 Rh at 3.16 Å and 4 Sr at 3.49 Å", "Rh3": "2 Zn at 2.60 Å, 3 Sn (2 at 2.60 and 1 at 2.64 Å) and 4 Sr at 3.43 Å", "Zn": "4 Rh at 2.60 Å, 4 Sn at 3.16 Å and 4 Sr at 3.48 Å [distorted cuboctahedron]", "Sn1": "4 Rh at 2.60 Å, 4 Zn at 3.16 Å and 4 Sr at 3.48 Å", "Sn2": "5 Rh (4 at 2.63 and 1 at 2.64 Å) and 4 Sr at 3.42 Å [1 more Sr at 4.05 Å]"}, "lowest_mixture_of_other_formulas": [{"formula": "Sr3Rh4Sn4", "space_group": "I-43m", "share_of_atoms": 0.733, "formation_energy_eV_per_atom": -0.705, "structure_is_by_analogy": true}, {"formula": "Rh4Zn3Sn", "space_group": "P4/mmm", "share_of_atoms": 0.267, "formation_energy_eV_per_atom": -0.525, "structure_is_from": "OQMD"}], "energy_above_that_mixture_meV_per_atom": 20}, "structure": {"cell": {"a": 4.475, "c": 10.68}, "sites": [["Sr", "2g", 0, 0.5, 0.2508], ["Rh", "1a", 0, 0, 0], ["Rh", "1b", 0.5, 0.5, 0], ["Rh", "2g", 0, 0.5, 0.6244], ["Zn", "1c", 0.5, 0.5, 0.5], ["Sn", "1d", 0, 0, 0.5], ["Sn", "2g", 0, 0.5, 0.8715]], "relaxed_in": "r²SCAN", "before_relaxation": {"source": "a calculated one from the Alexandria database", "space_group": "P-4m2", "cell": {"a": 4.506, "c": 10.785}, "sites": [["Sr", "2g", 0, 0.5, 0.251], ["Rh", "1a", 0, 0, 0], ["Rh", "1b", 0.5, 0.5, 0], ["Rh", "2g", 0, 0.5, 0.6258], ["Zn", "1c", 0.5, 0.5, 0.5], ["Sn", "1d", 0, 0, 0.5], ["Sn", "2g", 0, 0.5, 0.8712]]}}, "notes_on_the_results": {"notes": ["No lower state came from starting with parallel spins."]}, "run_times": {"relaxation_and_ground_state": ["The learned potential PET-MAD, first guess at the structure, which DFT may not use (10 atoms): 12 s on 4 vCPUs (AMD EPYC).", "r²SCAN single point, 5 runs (10 atoms): from 10 s (144 k-points, light settings) to 25 s (144 k-points, spin-polarised, light settings) on 4 vCPUs (AMD EPYC), summing to 97 s.", "r²SCAN relaxation (10 atoms, 196 k-points, 5 steps): 15 s on 16 vCPUs (AMD EPYC).", "r²SCAN single point with band energies (10 atoms, 200 k-points, bands at 121 k-points): 17 s on 16 vCPUs (AMD EPYC).", "r²SCAN single point with density of states (10 atoms, 147 k-points, 1,176-point k-mesh for the density of states): 14 s on 16 vCPUs (AMD EPYC).", "r²SCAN+SOC single point with density of states (10 atoms, 147 k-points, 1,176-point k-mesh for the density of states): 49 s on 16 vCPUs (AMD EPYC).", "Together these used 33 vCPU-minutes."]}}